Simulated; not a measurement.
{"formula": "BaMg3Ir", "space_group": "Pm-3m", "property": "optical response and colour of a metal", "method": {"name": "r²SCAN", "program": "dft", "known_error": "In our tests on 21 metals, its reflectance near 633 nm missed the measured one by 4 percentage points in the median, but by 19 to 28 in copper, TiN and AuAl₂, and in an earlier test by 38 in VN."}, "notes": ["The spectrum is that of independent particles, without local fields or spin–orbit coupling. The free electrons' damping isn't calculated, but taken as 0.1 eV. The transitions between bands are smeared by 0.1 eV, and their lifetimes, which would smooth peaks and dips, are left out.", "A reflectance is a flat surface's at normal incidence, and the colour is that of its mirror reflection in daylight. They and ε are means over polarisations. The film is free-standing and has that mean ε, and the sunlight is AM1.5G. The sphere is far smaller than the wavelength, and a value for a range is a mean over photon energy.", "The lowest plasmon is taken as the first energy at which ε₁ rises through zero with an ε₂ under 2, or under 5 if that zero is sharp. The strongest peak of energy loss can lie far higher. Over 8 eV ε₁ often grazes zero, so the plasmon can be many eV wide, and another zero could have counted. Its energy hasn't been tested against measurement."], "values": {"unscreened_plasma_energy_of_free_electrons_eV": 4.26, "lowest_plasmon_eV": 9.61, "interband_onset_eV": null, "reflectance_percent": {"450 nm": 49, "550 nm": 42, "633 nm": 38, "650 nm": 37}, "permittivity_at_633_nm": {"ε1": 9.0, "ε2": 11}, "interband_ε2": {"0.5 eV": 7.3, "0.75 eV": 4.6, "1 eV": 3.5, "1.25 eV": 3.1, "1.5 eV": 3.0, "2 eV": 11, "3 eV": 9.9, "5 eV": 3.6}, "colour_CIELAB": {"L*": 71, "a*": -2, "b*": -7, "C*": 8}, "sunlight_absorbed_by_an_opaque_piece_percent": 54, "daylight_through_a_10_nm_film_percent": 32, "absorption_of_a_small_sphere_in_water_um2_per_um3": {"400 to 700 nm": 16, "700 to 1350 nm": 14}, "mean_interband_ε2_from_800_to_2500_nm": 4.0}, "structure": {"cell": {"a": 5.131}, "sites": [["Ba", "1a", 0, 0, 0], ["Mg", "3c", 0, 0.5, 0.5], ["Ir", "1b", 0.5, 0.5, 0.5]], "relaxed_in": "r²SCAN", "starting_structure": "a calculated one from the Alexandria database"}, "ground_state": {"method": "r²SCAN", "program": "dft", "energy_above_hull_meV_per_atom": 20, "magnetic_order": "none"}, "notes_on_the_results": {"notes": ["The mean ε₁ first rises through zero at 1.31 eV, but with an ε₂ of 3.8 that is too damped to count as a plasmon. With such a loss a zero counts only if its width is under a fifth of its energy, and this one's width is 0.36 eV. The lowest zero that is sharp, or has little loss, is the plasmon at 9.61 eV.", "Up to 8 eV, the mean ε₂ of the transitions between bands has local peaks of 16 at 2.5 eV and 4.7 at 5.8 eV. It is already over 1 at 0.3 eV, the lowest energy that is looked at, so no onset is given. A clear window, in which it stays under 1 just above the plasmon, is looked for only where the plasmon lies under 5 eV.", "Between 0.5 and 5 eV, a small sphere of it in water absorbs with its most prominent peak at 1.19 eV, where its cross-section for each volume is 30 μm² per μm³ and ε is −2.9 + 4.2i. By 5 eV that cross-section has risen further, to 106. The sphere's plasmon needs ε₁ near −3.5 and a small ε₂."]}, "run_times": {"this_property": ["r²SCAN single point with independent-particle optics (5 atoms, 500 k-points, 77 bands, k·p interpolation between the k-points): 30 s on 4 vCPUs (AMD EPYC)."]}}